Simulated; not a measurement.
{"what": "The least recoil energy that knocks Cl off a surface, as in sputtering and in the ion step of plasma atomic layer etching", "surface": "bare cubic TaN(100), then modified (N replaced by 3 Cl: 2 in the cell, or 2.6 per nm²)", "kick": "It's given to the Cl atom, along the outward normal.", "series": "Other records change the material, its ending, the modifier, its coverage, the kicked atoms or the angle.", "method": "Born–Oppenheimer molecular dynamics in plane-wave PAW DFT, with r²SCAN in VASP, a cutoff of 400 eV and no dipole correction. It has a shifted 2×2 mesh, Gaussian smearing of 0.2 eV, whose free energy it follows, and the PAW files Cl, N and Ta_pv.", "search": "The kicked atoms are given one common velocity, and the rest start still, at 0 K. Velocity Verlet moves them on VASP's forces, with no thermostat and a time step that keeps each move under about 0.1 Å. As bonds stretch, the electrons are solved again from spin-polarised starts, and a lower state is taken. A trial near the threshold then goes back to about where that state became the lower. The energy that it still gains is added to the outward motion of the kicked atoms and their ligands. A trial ends once the leading atom has turned back, or has come clear, with whatever it carries, by 2.5 Å more than the covalent radii's sum and at least 4 Å, or by 0.8 Å less once it's over the whole slab and pulled by under 0.2 eV/Å. One that does neither in 1.6 ps or 700 steps, or that nears the slab's next image, counts as not leaving. One that is clear counts as leaving if it has energy to spare. That is its kinetic energy along the normal, less the binding that remains and the numerical drift of the total energy, of which a hot molecule, or one with atoms that weren't kicked, is charged only its rise's share. The binding comes from the slab and the fragment calculated apart, each neutral and as it stands. Kicks are tried until one that takes it off and one that doesn't lie within 6%. That assumes that a stronger kick never does less, which can fail where the atom runs into others or can take them with it. Where that seemed likely, a weaker kick was tried too.", "limits": "This is one site and one direction, and counts only the first flight. What leaves is taken to be neutral, and the electrons stay in their lowest state that was found. Their total spin is free to change, which a real flight may be too quick for, and would then cost more. There are no vibrations, which would spread the threshold, and no spin–orbit coupling, which would lower it for a heavy open-shell atom. It isn't the ion energy at which sputtering begins, since an ion passes on only part of its energy, and that has to be turned outwards.", "check_against_measurements": "Three thresholds in r²SCAN were checked against electron-beam damage. A threshold's largest part is the energy to free an atom, which was checked by 24 elements' cohesive energies, without zero-point or spin–orbit terms. In r²SCAN those are a mean of 0.36 eV (6%) off, and the differences between elements 0.51 eV (25%), of which 94% have the right sign. The three thresholds meet the marks that were set beforehand, and those differences miss theirs, of 20%. Neither check has a surface of this sort, so it's unchecked.", "slab": "Ta₃₂Cl₆N₃₀, over 77 Å². The slab was cut from the bulk crystal, with 4 atomic layers. The lowest 2 are held at the bulk's places. The modified layer is the lowest, in r²SCAN+rVV10 in our DFT code, of those that learned potentials proposed after 7,660 trial structures. A plasma leaves a layer that is less ordered, and often thicker. A search found a rearranged form of the unmodified surface that r²SCAN+rVV10 puts 0.93 eV a cell lower, which wasn't used. Its lattice is r²SCAN+rVV10's, from our DFT code. Its free atoms were relaxed in r²SCAN in VASP, to a largest force of 0.04 eV/Å.", "threshold_in_r²SCAN": {"eV": 4.35, "between_eV": [4.259, 4.493], "found": "where the spare energy vanishes, by interpolation", "the_Cl_leaves_just_above_it_as": "Cl", "ratio_to_the_frozen_removal_energy": 0.99}, "doubts": ["Some of these results are doubtful; see the notes after them."], "the_kicked_atoms": {"about": "In r²SCAN, before the kick. Bonds are judged by distance, up to 1.25 times the covalent radii's sum, but none is counted between a compound's cations, and only one for an H on a non-metal. Bader's charges scatter by about 0.1 e between like atoms.", "kicked_mass_Da": 35.5, "depth_of_the_Cl_under_the_highest_atom_Å": 0.0, "bonds_to_the_rest_Å": {"Cl–Ta": [2.33]}, "Bader_charges_e": {"the_kicked_Cl": -0.57, "mean_of_the_atoms_that_hold_it": {"Ta": 2.06}}, "the_slab's_moment_μB": 3.78}, "frozen_removal_energy": {"about": "The energy to take the kicked atoms far away with every atom frozen, theirs and the slab's, as single points on the r²SCAN structure. The slab and the free atoms are each neutral, and each the lowest that a few starting spins led to. The other methods start from r²SCAN's electronic states, and only rVV10 has long-range dispersion. Nothing relaxes, so it's more than a desorption energy.", "eV": {"r²SCAN": 4.39, "r²SCAN+rVV10": 4.66, "PBEsol": 4.53, "RPBE": 3.92}, "the_methods": "agree that it costs energy", "spread_eV": 0.74, "spread_%_of_r²SCAN's": 17.0, "moments_in_r²SCAN_μB": {"free Cl": 1, "the slab that is left": 3.86}, "note": "The slab that is left has 0.7 μB in PBEsol and 0.9 μB in RPBE."}, "trials_in_r²SCAN": [{"kick_eV": 4.259, "outcome": "Cl comes clear, but would fall back", "after_fs": 106, "steps_calculated": 41, "highest_rise_Å": 2.79, "kinetic_energy_along_the_normal_eV": 0.49, "binding_that_remains_eV": 0.62, "spare_eV": -0.11, "gained_by_changes_of_spin_state_eV": 0.03, "drift_of_the_total_energy_%_of_the_kick": -0.7}, {"kick_eV": 4.493, "outcome": "Cl leaves", "after_fs": 99, "steps_calculated": 39, "highest_rise_Å": 2.9, "kinetic_energy_along_the_normal_eV": 0.76, "binding_that_remains_eV": 0.59, "gained_by_changes_of_spin_state_eV": 0.04, "drift_of_the_total_energy_%_of_the_kick": 0.2}, {"kick_eV": 6.445, "outcome": "Cl leaves", "after_fs": 65, "steps_calculated": 33, "highest_rise_Å": 2.94, "kinetic_energy_along_the_normal_eV": 2.6, "binding_that_remains_eV": 0.6, "spare_eV": 2.06, "drift_of_the_total_energy_%_of_the_kick": -0.9}], "the_slowest_flight_that_left": {"about": "In r²SCAN, after the kick of 4.493 eV. The rise, the kinetic energy and the pull are along the normal, for the centre of mass of the kicked atoms with any ligands that hung on them, less any that have broken away. Their moment is that within the PAW spheres, which hold only part of it.", "columns": ["fs", "rise_Å", "kinetic_energy_eV", "the_cell's_potential_energy_eV", "pull_back_eV_per_Å", "moment_μB"], "rows": [[10.61, 0.5, 3.59, 0.9, 2.55, 0.0], [23.95, 1.03, 2.33, 2.11, 2.08, 0.0], [40.26, 1.55, 1.46, 2.94, 1.27, 0.07], [59.91, 2.05, 1.02, 3.42, 0.62, 0.26], [82.36, 2.55, 0.84, 3.51, 0.31, 0.36]], "hardest_pull_eV_per_Å": 2.55, "at_a_rise_of_Å": 0.5, "as_Cl_comes_clear": {"angle_from_the_normal_deg": 5, "kinetic_energy_of_its_sideways_motion_eV": 0.01, "kinetic_energy_of_the_slab_eV": 0.2, "largest_move_of_an_atom_of_the_slab_Å": 0.1}}, "least_energy_of_a_particle_that_could_give_the_kick": {"about": "By the kinematics of one elastic head-on collision, from the r²SCAN threshold. They hold only for one direct hit from behind the atom, as by an electron that has crossed a thin foil, and aren't thresholds for a plasma's ions.", "an_ion_eV": {"He": 11.9, "Ne": 4.71, "Ar": 4.37, "Kr": 5.21, "Xe": 6.5}, "an_electron_keV": 66.1}, "tests_of_the_method": {"The frozen removal energy in r²SCAN on a shifted 4×4 mesh": {"eV": 4.45, "difference_eV": 0.06, "difference_%": 1.4}}, "structure": {"about": "In Å, with atoms counted from 0.", "cell": [[8.774, 0.0, 0.0], [0.0, 8.774, 0.0], [0.0, 0.0, 23.0]], "symbols": ["Ta", "Ta", "Ta", "Ta", "Ta", "Ta", "Ta", "Ta", "N", "N", "N", "N", "N", "N", "N", "N", "Ta", "Ta", "Ta", "Ta", "Ta", "Ta", "Ta", "Ta", "N", "N", "N", "N", "N", "N", "N", "N", "Ta", "Ta", "Ta", "Ta", "Ta", "Ta", "Ta", "Ta", "N", "N", "N", "N", "N", "N", "N", "N", "Ta", "Ta", "Ta", "Ta", "Ta", "Ta", "Ta", "Ta", "N", "N", "N", "N", "N", "N", "Cl", "Cl", "Cl", "Cl", "Cl", "Cl"], "positions": [[2.194, 4.387, 2.0], [4.387, 6.581, 2.0], [2.194, 0.0, 2.0], [4.387, 2.194, 2.0], [6.581, 4.387, 2.0], [0.0, 6.581, 2.0], [6.581, 0.0, 2.0], [0.0, 2.194, 2.0], [4.387, 4.387, 2.0], [6.581, 6.581, 2.0], [4.387, 0.0, 2.0], [6.581, 2.194, 2.0], [0.0, 4.387, 2.0], [2.194, 6.581, 2.0], [0.0, 0.0, 2.0], [2.194, 2.194, 2.0], [4.387, 4.387, 4.194], [6.581, 6.581, 4.194], [4.387, 0.0, 4.194], [6.581, 2.194, 4.194], [0.0, 4.387, 4.194], [2.194, 6.581, 4.194], [0.0, 0.0, 4.194], [2.194, 2.194, 4.194], [6.581, 4.387, 4.194], [0.0, 6.581, 4.194], [6.581, 0.0, 4.194], [0.0, 2.194, 4.194], [2.194, 4.387, 4.194], [4.387, 6.581, 4.194], [2.194, 0.0, 4.194], [4.387, 2.194, 4.194], [6.557, 4.4, 6.68], [0.034, 6.552, 6.71], [6.469, 0.153, 6.377], [0.153, 2.109, 6.382], [2.108, 4.451, 6.385], [4.38, 6.53, 6.658], [2.098, 0.097, 6.577], [4.508, 2.104, 6.397], [-0.062, 4.341, 6.435], [2.202, 6.676, 6.434], [-0.114, -0.071, 6.412], [2.338, 2.295, 6.455], [4.364, 4.326, 6.432], [6.587, 6.625, 6.448], [4.269, -0.103, 6.414], [6.725, 2.279, 6.469], [-0.082, 4.375, 8.662], [2.266, 6.521, 8.557], [0.085, 0.019, 8.598], [2.205, 2.019, 8.695], [4.402, 4.324, 8.564], [6.529, 6.634, 8.573], [4.396, 0.051, 8.528], [6.586, 2.382, 8.741], [2.126, 4.256, 8.448], [2.265, -0.168, 8.854], [4.398, 2.194, 8.6], [6.515, 4.57, 8.962], [6.642, 0.145, 8.439], [0.01, 2.204, 8.56], [6.565, 2.214, 11.061], [2.265, 2.122, 11.027], [5.271, 7.758, 10.574], [0.18, 4.935, 10.896], [3.513, 5.394, 10.589], [-0.157, 8.115, 10.815]], "held_atoms": [0, 1, 2, 3, 4, 5, 6, 7, 8, 9, 10, 11, 12, 13, 14, 15, 16, 17, 18, 19, 20, 21, 22, 23, 24, 25, 26, 27, 28, 29, 30, 31], "kicked_atoms": [62], "direction_of_the_kick": [0, 0, 1], "moves_of_over_0.2_Å_by_the_end_of_the_trial_at_4.493_eV": {"Cl 62": [-0.05, 0.12, 2.9]}}, "notes_on_the_results": {"doubts": ["r²SCAN gives this metal's slab magnetic moments, which the real one probably lacks."]}, "run_times": ["r²SCAN relaxation in VASP (68 atoms): 1,522 s on 32 vCPUs (AMD EPYC).", "single point in VASP (r²SCAN), 7 runs (67 to 68 atoms): 494 to 2,562 s each on 32 vCPUs (AMD EPYC, Intel Xeon).", "single points of a free atom or molecule in VASP, in several spin states (r²SCAN) (1 atoms): 31 s on 16 vCPUs (AMD EPYC).", "a leg of a r²SCAN trajectory in VASP, 8 runs (68 atoms): 2,559 to 12,078 s each on 32 vCPUs (AMD EPYC, Intel Xeon).", "single points in VASP (r²SCAN, r²SCAN+rVV10, PBEsol, RPBE), 2 runs (67 to 68 atoms): 950 to 957 s each on 32 vCPUs (Intel Xeon).", "single points of a free atom or molecule in VASP, in several spin states (r²SCAN, r²SCAN+rVV10, PBEsol, RPBE) (1 atoms): 41 s on 16 vCPUs (AMD EPYC).", "r²SCAN single point in VASP, with Bader's charges by critic2 (68 atoms): 498 s on 32 vCPUs (AMD EPYC)."]}